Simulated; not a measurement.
{"formula": "LiMnTiF6", "space_group": "P321", "property": "relaxed structure and formation energy", "method": {"name": "r²SCAN+U (U = 1.7 eV on Mn and 1.4 eV on Ti)", "program": "dft", "known_error": "On oxides and halides with a U in our tests, it missed measured formation enthalpies by 0.03 eV per atom and volumes by 1% on average. Its competing phases and elements may have used any of our builds. Put on one zero, their energies agreed within 0.13 meV per atom in nine of ten, but about one magnetic run in fifty ended in another state."}, "notes": ["A learned potential took the relaxation's first steps, and DFT finished it. No distortion of lower symmetry was looked for, except any that an order of spins or orbitals brings, so the crystal may be unstable against one.", "The hull is built from a list of measured and predicted phases of these elements, in the same method. Most of those were relaxed by a learned potential and then loosely by DFT, which in a few left the potential's cell as it was.", "The energies of the metals with a U, and of O₂, F₂ and Cl₂, each have a shift that is fitted to measured formation enthalpies.", "In our tests on fluorides of Cr and Co, the method favoured the metal's higher valence by about 0.2 eV per metal atom, which bears on the energy above the hull.", "A label such as Li1 counts that element's sites, in the structure's order.", "The formation energy is relative to bcc Li, Mn's fitted energy, Ti's fitted energy and F₂'s fitted energy.", "Our list of phases has no other structure of this formula, so none was compared.", "In our tests on five chlorides and bromides, the gap in r²SCAN with a U was up to 1.5 eV too narrow. We have tested no fluoride, whose gap may be several eV too narrow.", "r²SCAN+U can choose the wrong magnetic order, or give one to a crystal that really has none."], "caution": "Some of these results are doubtful; see the notes after them.", "structure": {"cell": {"a": 8.721, "c": 4.733}, "sites": [["Li", "1a", 0, 0, 0], ["Li", "2d", "1/3", "2/3", 0.4964], ["Mn", "3e", 0.641, 0, 0], ["Ti", "3f", 0.3099, 0, 0.5], ["F", "6g", 0.1114, 0.5298, 0.7314], ["F", "6g", 0.1114, 0.2223, 0.7654], ["F", "6g", 0.2256, 0.4404, 0.2782]], "relaxed_in": "r²SCAN+U (U = 1.7 eV on Mn and 1.4 eV on Ti)", "before_relaxation": {"source": "a calculated one from the Materials Project", "space_group": "P321", "cell": {"a": 8.919, "c": 4.72}, "sites": [["Li", "1a", 0, 0, 0], ["Li", "2d", "1/3", "2/3", 0.4934], ["Mn", "3e", 0.6477, 0, 0], ["Ti", "3f", 0.3145, 0, 0.5], ["F", "6g", 0.1068, 0.5347, 0.7239], ["F", "6g", 0.108, 0.2194, 0.7562], ["F", "6g", 0.2198, 0.44, 0.2692]]}}, "values": {"formation_energy_eV_per_atom": -3.345, "energy_above_hull_meV_per_atom": 0, "band_gap_eV": 2.08, "gap_is_direct": false, "least_direct_gap_eV": 2.1, "density_g_per_cm3": 3.58, "volume_Å3_per_atom": 11.55, "magnetic_order": "ferrimagnetic", "kind_of_order_is_decided_in_this_method": false, "net_moment_μB_per_formula_unit": 4.0, "dimensions_of_bonding": 3, "is_polar": false, "nearest_neighbours_Å": {"Ti–F": 1.96, "Li–F": 2.0, "Mn–F": 2.1}, "neighbours": {"Li1 and Li2": "6 F at 2.00 to 2.02 Å [LiF₆ octahedron, angles 82 to 96°]", "Mn": "6 F (2 at 2.10, 2 at 2.11 and 2 at 2.18 Å) [MnF₆ octahedron, angles 79 to 98°]", "Ti": "6 F (2 at 1.96, 2 at 1.99 and 2 at 2.01 Å) [TiF₆ octahedron, angles 83 to 101°]", "F1, F2 and F3": "1 Ti at 1.96 to 2.01 Å, 1 Li at 2.00 to 2.02 Å and 1 Mn at 2.10 to 2.18 Å"}, "shortest_distances_of_other_pairs_Å": {"Li–Ti": 3.01, "Li–Mn": 3.13, "Mn–Ti": 3.73}, "lowest_mixture_of_other_formulas": [{"formula": "LiTiF4", "space_group": "Cmmm", "share_of_atoms": 0.667, "formation_energy_eV_per_atom": -3.531, "structure_is_by_analogy": true}, {"formula": "MnF2", "space_group": "P4_2/mnm", "share_of_atoms": 0.333, "formation_energy_eV_per_atom": -2.953, "structure_is_from": "the Materials Project"}], "energy_above_that_mixture_meV_per_atom": -6}, "measured": ["Measured: density 3.571 g/cm³ (trigonal, LiMnGaF6 type, X-ray density)."], "notes_on_the_results": {"notes": ["Through its 6 F, Li1 shares edges with 3 Mn, and corners with 6 Ti. Through its 6 F, Li2 shares edges with 3 Ti, and corners with 6 Mn. Through its 6 F, Mn shares an edge with 1 Li, and corners with 4 Li and 6 Ti. Through its 6 F, Ti shares edges with 2 Li, and corners with 2 Li and 6 Mn.", "The relaxed crystal is itself among the listed phases, one from the Materials Project, and the Materials Project or the COD lists a sample in its space group.", "The magnetic order is undecided, since the lowest states are too close to rank with confidence.", "Occupations of the d shells' natural orbitals, out of 1 for each spin, with U = 1.7 eV on Mn and 1.4 eV on Ti: Mn, majority 1.00 × 3, 0.99 × 2 and minority 0.07, 0.06, 0.02 × 3; Ti, majority 0.99, 0.18, 0.17, 0.09 × 2 and minority 0.17 × 2, 0.09 × 2, 0.07.", "The electrons with a U may settle in several states, and this is the lowest that a search found in this cell.", "The band gap is indirect, from a point near k = (0, 0.01, 0.22) to A. Both edges of the gap belong to the minority spin. The least direct gap within one spin lies at a point near k = (0, 0, 0.34). Here k is in the reciprocal axes of the conventional cell."]}, "run_times": {"relaxation_and_ground_state": ["The learned potential PET-OMat, first guess at the structure, which DFT may not use (27 atoms): 15 s on 4 vCPUs (AMD EPYC).", "r²SCAN+U single point, 7 runs (27 atoms, spin-polarised): from 26 s (36 k-points, light settings) to 40 s (36 k-points) on 4 vCPUs (AMD EPYC), summing to 3.6 min.", "r²SCAN+U single point, 15 runs (spin-polarised): from 14 s (27 atoms, 72 k-points, light settings) to 2.0 min (54 atoms, 90 k-points) on 16 vCPUs (AMD EPYC), summing to 10 min.", "r²SCAN+U search for the lowest filling of the orbitals, 2 runs (27 atoms, 9 k-points, spin-polarised, light settings): 17 s to 2.3 min each on 4 vCPUs (AMD EPYC).", "r²SCAN+U relaxation (27 atoms, 36 k-points, spin-polarised, 6 steps): 34 s on 16 vCPUs (AMD EPYC).", "r²SCAN+U single point with band energies, 2 runs (27 atoms, 180 k-points, spin-polarised): 41 s (bands at 37 k-points) and 43 s (bands at 56 k-points) on 16 vCPUs (AMD EPYC).", "Together these used 3.6 vCPU-hours."]}}